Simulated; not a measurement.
{"series": "Capture at the (+2/+1) level of P_Ge in germanium, alone and with a neighbouring defect", "what_changes": "the neighbour", "about": "These values are gathered from the members' own records, and the series may have further members that aren't given here. A pair of members is compared in the methods that have both. The methods disagree on it if two put it in opposite orders, each by more than any stated margin, and it's otherwise too close to tell if one is within that margin. Signs are counted likewise. A percentage is null where the mean size is within the margin. Agreement between methods doesn't show that they're right.", "quantities": [{"quantity": "the level above the valence band, in eV", "methods_and_checks": ["DFT, in supercells of 120 to 224 sites, with the screened hybrid HSE06, r²SCAN with 1/ε∞ of exact exchange (DD-r²SCAN), the middle-range hybrid HISS and plain r²SCAN. Each has its own band edges and its own curves, along the line between the two charges' minima. A small v is a vacancy. HSE06's levels passed their lab check, missing 55 measured ones, mostly in Si, Ge and GaN, by 0.13 eV on average (10% of the gap), while HISS's and r²SCAN's failed it. HSE06's differences within a host missed by 0.14 eV, nearly their own mean size, its only three in oxides were about 0.4 eV too shallow, and no gate oxide or silicon nitride was checked."], "members": [{"member": "P_Ge–P_Ge", "note": "Its own record has further notes. It's outside the gap in r²SCAN.", "DD-r²SCAN": 0.1, "HISS": 0.34, "r²SCAN": -0.01}, {"member": "As_Ge–P_Ge", "note": "Its own record has further notes.", "DD-r²SCAN": 0.12, "HISS": 0.37, "r²SCAN": 0.01}, {"member": "P_Ge–Sb_Ge", "note": "+1 is never the stable charge. Its own record has further notes.", "HSE06": 0.48, "HISS": 0.65}, {"member": "Bi_Ge–P_Ge", "note": "+1 is never the stable charge. Its own record has further notes.", "HSE06": 0.33, "HISS": 0.49, "r²SCAN": 0.09}]}, {"quantity": "the mean of the two charges' relaxation energies, in eV", "methods_and_checks": ["DFT, in supercells of 120 to 224 sites, with the screened hybrid HSE06, r²SCAN with 1/ε∞ of exact exchange (DD-r²SCAN), the middle-range hybrid HISS and plain r²SCAN. Each has its own band edges and its own curves, along the line between the two charges' minima. A small v is a vacancy. These missed their lab check: 20 in HSE06, mostly in GaN, were too large by 0.17 eV on average (53% of their mean), as an offset and not a factor, though changes within a host were good to 28%."], "members": [{"member": "P_Ge–P_Ge", "note": "Its own record has further notes. HSE06's, DD-r²SCAN's, HISS's and r²SCAN's rest on an extended curve."}, {"member": "As_Ge–P_Ge", "note": "Its own record has further notes. HSE06's, DD-r²SCAN's, HISS's and r²SCAN's rest on an extended curve."}, {"member": "P_Ge–Sb_Ge", "note": "+1 is never the stable charge. Its own record has further notes. HSE06's, DD-r²SCAN's and HISS's rest on an extended curve."}, {"member": "Bi_Ge–P_Ge", "note": "+1 is never the stable charge. Its own record has further notes. HSE06's, DD-r²SCAN's, HISS's and r²SCAN's rest on an extended curve."}]}, {"quantity": "the classical barrier to capturing an electron, in eV, where the level is in the gap and the curves give one under 2.5", "methods_and_checks": ["DFT, in supercells of 120 to 224 sites, with the screened hybrid HSE06, r²SCAN with 1/ε∞ of exact exchange (DD-r²SCAN), the middle-range hybrid HISS and plain r²SCAN. Each has its own band edges and its own curves, along the line between the two charges' minima. A small v is a vacancy. These missed their lab check: half of 16 in HSE06 were 0.12 to 2.3 eV where the measured activation energy is under 0.09, so a high one doesn't show that the real capture is slow."], "members": [{"member": "P_Ge–P_Ge", "note": "Its own record has further notes. HSE06's, DD-r²SCAN's and HISS's rest on an extended curve.", "HISS": 0.09}, {"member": "As_Ge–P_Ge", "note": "Its own record has further notes. HSE06's, HISS's and r²SCAN's rest on an extended curve."}, {"member": "P_Ge–Sb_Ge", "note": "+1 is never the stable charge. Its own record has further notes. HSE06's, DD-r²SCAN's and HISS's rest on an extended curve.", "HSE06": 0.05, "DD-r²SCAN": 0.02, "HISS": 0.08}, {"member": "Bi_Ge–P_Ge", "note": "+1 is never the stable charge. Its own record has further notes. HSE06's is 0.2 to 0.3, by where the extension begins. DD-r²SCAN's, HISS's and r²SCAN's rest on an extended curve."}]}, {"quantity": "the classical barrier to capturing a hole, in eV, where the level is in the gap and the curves give one under 2.5", "methods_and_checks": ["DFT, in supercells of 120 to 224 sites, with the screened hybrid HSE06, r²SCAN with 1/ε∞ of exact exchange (DD-r²SCAN), the middle-range hybrid HISS and plain r²SCAN. Each has its own band edges and its own curves, along the line between the two charges' minima. A small v is a vacancy. These missed their lab check: half of 16 in HSE06 were 0.12 to 2.3 eV where the measured activation energy is under 0.09, so a high one doesn't show that the real capture is slow."], "members": [{"member": "P_Ge–P_Ge", "note": "Its own record has further notes.", "HSE06": 0.03, "DD-r²SCAN": 0.06, "HISS": 0.03}, {"member": "As_Ge–P_Ge", "note": "Its own record has further notes. r²SCAN's rests on an extended curve.", "HSE06": 0.01, "DD-r²SCAN": 0.03, "HISS": 0.0, "r²SCAN": 0.05}, {"member": "P_Ge–Sb_Ge", "note": "+1 is never the stable charge. Its own record has further notes. DD-r²SCAN's rests on an extended curve.", "HSE06": 0.04, "DD-r²SCAN": 0.01, "HISS": 0.06}, {"member": "Bi_Ge–P_Ge", "note": "+1 is never the stable charge. Its own record has further notes.", "HSE06": 0.01, "DD-r²SCAN": 0.0, "HISS": 0.03, "r²SCAN": 0.0}], "agreement": {"margin": 0.03, "all methods": {"on_each_member's_sign": {"agree": 0, "disagree": 0, "too_close_to_tell": 4}, "on_each_pair's_order": {"agree": 0, "disagree": 0, "too_close_to_tell": 6}}, "DD-r²SCAN against HSE06": {"on_each_member's_sign": {"agree": 0, "disagree": 0, "too_close_to_tell": 4}, "on_each_pair's_order": {"agree": 0, "disagree": 0, "too_close_to_tell": 6}, "mean_difference": 0.0025, "mean_absolute_difference_as_percent_of_the_mean_size": null, "mean_absolute_difference_in_changes_between_members_as_percent_of_their_mean_size": null}, "HISS against HSE06": {"on_each_member's_sign": {"agree": 1, "disagree": 0, "too_close_to_tell": 3}, "on_each_pair's_order": {"agree": 0, "disagree": 0, "too_close_to_tell": 6}, "mean_difference": 0.0075, "mean_absolute_difference_as_percent_of_the_mean_size": null, "mean_absolute_difference_in_changes_between_members_as_percent_of_their_mean_size": null}, "r²SCAN against HSE06": {"on_each_member's_sign": {"agree": 0, "disagree": 0, "too_close_to_tell": 2}, "on_each_pair's_order": {"agree": 0, "disagree": 0, "too_close_to_tell": 1}, "mean_difference": 0.015, "mean_absolute_difference_as_percent_of_the_mean_size": null, "mean_absolute_difference_in_changes_between_members_as_percent_of_their_mean_size": null}}}]}